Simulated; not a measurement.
{"formula": "RbAcSeS", "space_group": "R3m", "property": "refractive index and optical absorption", "method": {"name": "r²SCAN+rVV10 by independent particles, moved to HSE06's gap, without excitons, local fields, phonons or spin–orbit coupling", "program": "dft", "known_error": "In our tests on 54 crystals with direct gaps over 1.2 eV, it missed the refractive index measured below the gap by 3% on average, while Abbe numbers were about a quarter too high, and absorption near the edge was often only half the measured."}, "notes": ["The onsets share the error of HSE06's gap. In our tests on 150 semiconductors to which it gave 1 to 4 eV, HSE06 missed the measured gap by 0.3 eV on average, and was up to about 1 eV too narrow in ionic ones.", "Coordinates of k are in the reciprocal axes of the conventional cell.", "The remaining notes are on the crystal's structure and ground state.", "The gap in r²SCAN+rVV10 is typically 20 to 30% too narrow, by our tests.", "With spin–orbit coupling a gap in r²SCAN+rVV10 is usually too narrow, so it needn't be nearer the real one than the gap without."], "caution": "Some of these results are doubtful; see the notes after them.", "structure": {"cell": {"a": 4.463, "c": 23.977}, "sites": [["Rb", "3a", 0, 0, 0], ["Ac", "3a", 0, 0, 0.165], ["Se", "3a", 0, 0, 0.5716], ["S", "3a", 0, 0, 0.7668]], "relaxed_in": "r²SCAN+rVV10", "starting_structure": "a calculated one from the Alexandria database"}, "values": {"refractive_index_at_long_wavelengths": 2.11, "electronic_permittivity": 4.43, "refractive_index_at_589_nm": 2.2, "refractive_index_at_589_nm_by_polarisation": {"across c": 2.23, "along c": 2.14}, "birefringence_at_long_wavelengths": 0.073, "birefringence_at_589_nm": 0.095, "abbe_number": 15, "onset_of_direct_absorption_at_1_per_μm_eV": 3.77, "onset_above_band_gap_eV": 0.15, "onset_of_direct_absorption_at_10_per_μm_eV": 3.95, "direct_absorption_at_589_nm_per_μm": 0, "efficiency_of_an_ideal_solar_cell_0.5_μm_thick_by_direct_absorption_percent": 0.3}, "ground_state": {"method": "r²SCAN+rVV10", "program": "dft", "energy_above_hull_meV_per_atom": 40, "magnetic_order": "none"}, "notes_on_the_results": {"notes": ["Every transition is moved up by 0.53 eV, which makes the least direct gap 3.77 eV, as in HSE06. The band gap in HSE06 is 3.61 eV, and without phonons nothing is absorbed between the two.", "The transition across r²SCAN+rVV10's least direct gap, at the zone-boundary point k = (0, 0.5, 1), is allowed: its Kane energy 2|p|²/m is 1.95 eV, as a mean over polarisations (2.9 across c and 0.00 along c).", "Some polarisation reaches 1 per μm at 3.77 eV, and at 3.95 eV all of them do, a spread of 0.18 eV. By axis, it is first reached at 3.77 eV across c and 3.95 eV along c.", "Up to 11 eV, the mean ε₂, smoothed by 0.1 eV, has peaks of 4.4 at 4.5 eV, 7.1 at 6.9 eV and 3.1 at 9.9 eV.", "Spin–orbit coupling, which is left out, narrows the least direct gap by 0.12 eV, and may move the onsets by as much."]}, "run_times": {"this_property": ["HSE06 single point with band energies (4 atoms, 49 k-points, bands at 3 k-points): 18 s on 16 vCPUs (Intel Xeon).", "r²SCAN+rVV10 single point with independent-particle optics, 2 runs (4 atoms, 196 k-points): 33 s (1 k-point for the optics, 23 empty bands) and 6.3 min (37 empty bands, k·p interpolation between the k-points) on 4 vCPUs (Intel Xeon).", "Together these used 32 vCPU-minutes."]}}